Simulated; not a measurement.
{"formula": "RhVO4", "space_group": "Cmcm", "property": "lattice thermal conductivity", "of": {"temperature_K": 300}, "method": {"name": "the phonons' Boltzmann equation with three-phonon, four-phonon and isotope scattering, and wave-like tunnelling between branches, on forces from r²SCAN", "program": "The DFT code, phono3py 4.13 and FourPhonon 1.3, with our own scripts for the force constants", "known_error": "In our test of r²SCAN near 300 K on 44 crystals that are bonded in three dimensions, it lay typically 13% above single crystals' measured values and 50% above polycrystals', and one in ten was off by a factor of 2."}, "notes": ["The conductivity is a mean over directions, for the perfect lattice as it is at 0 K, whether or not that survives to this temperature.", "The force constants were fitted to the forces in 118 randomly displaced supercells, with Born charges found by perturbation theory with r²SCAN.", "The strongest bonds set the cubic forces' share, which says little of a loosely held atom.", "The carriers' medians are weighted by the heat that each mode carries, and that of the free path needn't be the product of the other two. These medians follow whichever modes still carry the heat, so more scattering can raise them.", "Branches are counted from the lowest at each wavevector.", "The phonons' mesh has 810 wavevectors, and a listed mode's share of the heat is that of all its equivalent wavevectors together. The modes nearest Γ also stand for the longer waves that the mesh misses, so their shares, and those of the lowest frequencies, depend on the mesh.", "Tunnelling between branches is in the conductivity, and is left out of the shares of the heat and of the medians.", "The grains' walls are taken to scatter every phonon. The values by axis within one grain include tunnelling.", "The crystal is taken as perfectly ordered, and any mixing of its elements on one kind of site, as in a solid solution, would usually lower the conductivity, and greatly if their masses differ widely.", "An element's sites are numbered in the order in which the structure lists them.", "Wavevectors q are in the reciprocal axes of the conventional cell."], "caution": "The crystal's structure or ground state is in some doubt; see the notes after the results.", "values": {"conductivity_W_per_m_K": 34, "conductivity_by_axis_W_per_m_K": {"a": 30, "b": 29, "c": 44}, "isotopically_pure_conductivity_W_per_m_K": 34, "conductivity_in_100_nm_grains_W_per_m_K": 15, "conductivity_by_axis_within_one_100_nm_grain_W_per_m_K": {"a": 13, "b": 12, "c": 20}, "frequency_below_which_heat_is_carried_in_100_nm_grains_cm-1": {"50%": 110, "90%": 273}, "percent_of_heat_by_the_lowest_three_branches_in_100_nm_grains": 65, "lattice_thermal_diffusivity_mm2_per_s": 14, "isochoric_heat_capacity_MJ_per_m3_K": 2.45, "heat_carriers": {"median_free_path_nm": 130, "median_speed_km_per_s": 3.4, "median_lifetime_ps": 36, "percent_of_heat_capacity_that_carries_half_the_heat": 1.4}, "frequency_below_which_heat_is_carried_cm-1": {"50%": 72, "90%": 193}, "percent_of_heat_by_frequency_cm-1": {"0 to 50": 31, "50 to 100": 38, "100 to 150": 17, "150 to 200": 4, "200 to 250": 3, "250 to 300": 3, "over 300": 3}, "percent_of_heat_by_branch": {"1": 30, "2": 33, "3": 20, "4": 3, "5": 3, "6": 1, "7 to 36": 10}, "modes_that_carry_the_most_heat": [{"branch": 3, "at": "q = (0, 0, 1/9)", "equivalent_wavevectors": 2, "frequency_cm-1": 37, "speed_km_per_s": 6.1, "lifetime_ps": 210, "percent_of_heat": 2.4}, {"branch": 2, "at": "q = (1/9, 0, 1/9)", "equivalent_wavevectors": 4, "frequency_cm-1": 31, "speed_km_per_s": 3.5, "lifetime_ps": 310, "percent_of_heat": 2.3}, {"branch": 1, "at": "q = (0, 0, 1/9)", "equivalent_wavevectors": 2, "frequency_cm-1": 21, "speed_km_per_s": 3.5, "lifetime_ps": 520, "percent_of_heat": 2.0}, {"branch": 2, "at": "q = (1/9, 1/5, 1/9)", "equivalent_wavevectors": 8, "frequency_cm-1": 42, "speed_km_per_s": 3.5, "lifetime_ps": 130, "percent_of_heat": 1.9}, {"branch": 2, "at": "q = (1/9, 0, 0)", "equivalent_wavevectors": 2, "frequency_cm-1": 22, "speed_km_per_s": 3.2, "lifetime_ps": 450, "percent_of_heat": 1.7}, {"branch": 2, "at": "q = (0, 1/5, 0)", "equivalent_wavevectors": 2, "frequency_cm-1": 31, "speed_km_per_s": 3.8, "lifetime_ps": 250, "percent_of_heat": 1.6}, {"branch": 2, "at": "q = (0, 0, 1/9)", "equivalent_wavevectors": 2, "frequency_cm-1": 23, "speed_km_per_s": 3.9, "lifetime_ps": 330, "percent_of_heat": 1.6}, {"branch": 3, "at": "q = (1/9, 0, 1/9)", "equivalent_wavevectors": 4, "frequency_cm-1": 57, "speed_km_per_s": 6.2, "lifetime_ps": 66, "percent_of_heat": 1.6}], "heat_capacity_weighted_anharmonic_linewidth_percent_of_frequency": 0.69, "cubic_forces_at_classical_thermal_displacements_percent_of_harmonic": 14, "four_phonon_percent_of_heat_carrying_phonons_scattering": 3, "tunnelling_percent_of_conductivity": 1}, "structure": {"cell": {"a": 5.555, "b": 8.363, "c": 6.203}, "sites": [["Rh", "4a", 0, 0, 0], ["V", "4c", 0, 0.3536, 0.25], ["O", "8f", 0, 0.2356, 0.0357], ["O", "8g", 0.2344, 0.9778, 0.25]], "relaxed_in": "r²SCAN", "starting_structure": "a calculated one from the Open Quantum Materials Database"}, "ground_state": {"method": "r²SCAN", "program": "dft", "energy_above_hull_meV_per_atom": 0, "magnetic_order": "none"}, "notes_on_the_results": {"notes": ["The conductivity would be 3% higher without four-phonon scattering, and unchanged in the relaxation-time approximation.", "Our own correction for the longest sound waves, which phono3py's mesh samples poorly, gives 12% of the conductivity.", "By the fitted force constants, the lowest optical mode at Γ is 152 cm⁻¹, moving the atoms mostly along c, with 52% of its kinetic energy on O (52% on O1) and 48% on V; and the lowest mode of the waves that double the cell, at q = (1/2, 1/2, 0), is 81 cm⁻¹, with 50% of its kinetic energy on Rh, 29% on O (17% on O1 and 12% on O2) and 21% on V. A mode can be low because its atoms are heavy, so these shares needn't show which atom is held most loosely.", "A separate calculation of its harmonic spectrum, by frozen waves, found no imaginary mode at its own wavevectors.", "The remaining notes are on the crystal's structure and ground state.", "In our tests on compounds of Rh, Ir, Pd, Pt or Au with oxygen or a halogen, so narrow a gap in r²SCAN was typically 45 to 65% narrower than HSE06's, which may itself be too wide."]}, "run_times": {"this_property": ["Drawing of randomly displaced supercells: 2 s on 4 vCPUs (AMD EPYC).", "r²SCAN single point, 78 runs: from 5 s (48 atoms, 12 k-points) to 36 s (48 atoms, 16 k-points) on 16 vCPUs, summing to 14 min.", "r²SCAN single point, 44 runs: from 19 s (36 atoms, 2×2×2 k-mesh) to 52 s (60 atoms, 6 k-points) on 4 vCPUs (Intel Xeon), summing to 25 min.", "r²SCAN DFPT permittivity and Born charges with their ground state (12 atoms, 144 k-points, further k-points of its own for the field's response): 32 s on 16 vCPUs (Intel Xeon).", "phono3py and FourPhonon, phonon Boltzmann transport with three-phonon scattering and randomly sampled four-phonon processes, after a fit of force constants to given forces (12 atoms, 810 three-phonon q-points): 4.3 min on 16 vCPUs (AMD EPYC).", "Together these used 6.6 vCPU-hours."]}}